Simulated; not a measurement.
{"formula": "P", "space_group": "R-3m", "property": "Seebeck coefficient against doping and temperature", "of": {"carriers": "electrons"}, "method": {"name": "Boltzmann equation at a constant relaxation time, on r²SCAN's bands with spin–orbit coupling and without rVV10", "program": "The DFT code and BoltzTraP2 26.3.1", "known_error": "In our tests on six undoped semimetals at 300 K, it had the wrong sign in four, and missed the measured coefficients by 9 to 177 μV/K. In later tests with the DFT code on ScAs and WSi₂, whose bands overlap by over 1 eV, it had the right signs, and missed their small coefficients by up to 7 μV/K. Our only test on a doped crystal whose bands overlap by over 0.1 eV in r²SCAN was Cu₃SbSe₄, which is really a semiconductor, and there it missed measured coefficients by up to 340 μV/K."}, "notes": ["Each mass is that of one parabolic band with as many electrons and the same conductivity or Seebeck coefficient. Those are of the electrons alone, and count the undoped crystal's own among them.", "The values without an axis are for grains of all orientations side by side.", "While one sign of carrier conducts, the coefficient depends on how the relaxation time changes with energy, and not on its length. The second set of values has scattering in proportion to the density of states, which in doped crystals missed measurements by more, nearly always falling short, and sometimes had the wrong sign. Among undoped semimetals it had the measured sign in CoSi, NbP, NbAs, TaAs and ScAs, but on r²SCAN's bands not in Fe₂VAl.", "Doping only moves the Fermi level in the static crystal's bands, which is crude at 10²¹ per cm³. Phonon drag and polarons are left out, and whether the crystal can be so doped or so heated isn't calculated."], "caution": "Some of these results are doubtful; see the notes after them.", "values": {"seebeck_coefficient_microvolt_per_K": null}, "structure": {"cell": {"a": 3.461, "c": 9.131}, "sites": [["P", "6c", 0, 0, 0.2292]], "relaxed_in": "r²SCAN+rVV10", "starting_structure": "a calculated one from the Materials Project"}, "ground_state": {"method": "r²SCAN+rVV10", "program": "dft", "energy_above_hull_meV_per_atom": 59, "magnetic_order": "none"}, "notes_on_the_results": {"notes": ["The interpolation misses further points by about 42 meV, which is more than our check allows. So the figures are only a guide, and aren't counted as this crystal's values.", "The undoped crystal's own electrons and holes change the coefficient by 10 μV/K or more up to 10²¹ per cm³ at 300 K, up to 10²¹ at 600 K and up to 10²¹ at 900 K, and the second set's often at heavier doping and lower temperature too. Those values hang on the overlap, and on giving electrons and holes the same relaxation time. r²SCAN can close a real gap.", "The bands have an overlap of 1.15 eV, against an overlap of 1.14 eV without spin–orbit coupling. A narrow gap or an overlap can change much with the method, and these results with it.", "Within 0.3 eV of their bottom, the conduction bands have minima at the zone-boundary point k = (0, 0, 1.5) (one valley). Here k is in the reciprocal axes of the conventional cell. Valleys with a barrier of under 15 meV between them count as one.", "BoltzTraP2 interpolated the bands from 672 k-points that symmetry leaves distinct, and misses further points in and around the overlap by about 42 meV.", "If the real crystal has a gap, even HSE06 may leave it too narrow or closed, since the structure was relaxed without one, which can move the bonds that set it.", "The undoped values hang on the overlap, and the coefficient above all on the assumption that electrons and holes have the same relaxation time. At 300, 600 and 900 K the two sets disagree even in its sign, so the bands alone don't settle it.", "The highest power factor is sought among the dopings of 10¹⁷ to 10²¹ per cm³ that give the coefficient the carriers' own sign, and leave the Fermi level within 0.5 eV of the overlap. At 300, 600 and 900 K it is still rising at one of those limits. At 300, 600 and 900 K its coefficient is under 100 μV/K in size, so the carriers' own conduction of heat would leave a poor thermoelectric.", "The remaining notes are on the crystal's structure and ground state.", "The crystal lies 59 meV per atom above another structure of this formula, in space group P2/c."]}, "run_times": {"this_property": ["r²SCAN single point, 2 runs (2 atoms): 4 s (320 k-points) and 8 s (19×19×19 k-mesh) on 4 vCPUs (AMD EPYC).", "r²SCAN single point with band energies (2 atoms, 11×11×11 k-mesh, bands at 686 k-points): 4 s on 4 vCPUs (AMD EPYC).", "r²SCAN+SOC single point with band energies, 3 runs (2 atoms, 12×12×12 k-mesh): from 7 s (bands at 295 k-points) to 9 s (bands at 146 k-points) on 4 vCPUs (AMD EPYC), summing to 23 s.", "BoltzTraP2, band interpolation and Boltzmann transport (2 atoms, 4 bands, 672 irreducible k-points): 17 s on 4 vCPUs (Intel Xeon).", "BoltzTraP2, band interpolation and search for valleys (2 atoms, 4 bands, 672 irreducible k-points): 12 s on 4 vCPUs (Intel Xeon).", "Together these used 4.5 vCPU-minutes."]}}